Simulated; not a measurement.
{"formula": "Sc2SnO2", "space_group": "I4/mmm", "property": "electric field gradients and quadrupole couplings", "method": {"name": "r²SCAN", "program": "dft", "known_error": "In our tests on 74 crystals, 83 quadrupole couplings of various elements lay typically 10% from the measured ones, and within 25% four times in five, though small ones can be far off."}, "notes": ["The gradients are for atoms at rest. Vzz is the tensor's principal value of largest size. A coupling is the size of eQVzz/h, for the isotope's tabulated quadrupole moment Q (Stone, IAEA, INDC(NDS)-0833, 2021).", "Spin–orbit coupling is left out, which can move the gradients at and beside Sn. In our tests it moved some heavy elements' by next to nothing, and Bi's in Bi₂Se₃ by over half."], "caution": "Some of these results are doubtful; see the notes after them.", "values": {"sites": {"Sc": {"Vzz_1e21_V_per_m2": 2.79, "asymmetry": 0.0, "Vzz_axis": "along c", "isotope": "45Sc", "quadrupole_coupling_size_MHz": 14.9, "highest_NQR_line_MHz": 3.18}, "Sn": {"Vzz_1e21_V_per_m2": -32.1, "asymmetry": 0.0}, "O": {"Vzz_1e21_V_per_m2": 1.28, "asymmetry": 0.0, "isotope": "17O", "quadrupole_coupling_size_MHz": 0.793, "highest_NQR_line_MHz": 0.238}}}, "structure": {"cell": {"a": 3.577, "c": 13.345}, "sites": [["Sc", "4e", 0, 0, 0.3259], ["Sn", "2a", 0, 0, 0], ["O", "4d", 0, 0.5, 0.25]], "relaxed_in": "r²SCAN", "starting_structure": "a calculated one from the Alexandria database"}, "ground_state": {"method": "r²SCAN", "program": "dft", "energy_above_hull_meV_per_atom": 82, "magnetic_order": "none"}, "notes_on_the_results": {"notes": ["At Sn and O, a coarser mesh of k-points may change the gradient by up to a quarter, or by 0.04 × 10²¹ V/m² where it is small."]}, "run_times": {"this_property": ["r²SCAN single point with electric field gradients, 2 runs (5 atoms): 11 s (2,352 k-points) and 19 s (4,608 k-points) on 4 vCPUs (AMD EPYC)."]}}